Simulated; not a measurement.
{"material": "amorphous As₁₃Se₅₆S₃₁", "family": "infrared chalcogenide glasses", "design": {"base": "Se", "second": "As", "second_percent": 13, "third": "S", "third_percent": 31, "fourth": null, "fourth_percent": 0}, "nominal_atomic_percent": {"As": 13.0, "S": 31.0, "Se": 56.0}, "method": "A learned potential (a NEP) cooled 6 melts of about 100 atoms (starting temperature 1200 K) at 0.7 K/ps, under 0.3 GPa, and another, PET-MAD, annealed them. r²SCAN+rVV10 then relaxed each glass's atoms and volume at 0 K. The melts were cooled under a load, which was chosen to bring six trial glasses near their measured densities. So fast a quench leaves more disorder than a real glass has, and the composition may really crystallise or unmix. The cells were relaxed in r²SCAN+rVV10 at one k-point, without spin, first by VASP and then more tightly by our DFT code, which moved a cell's atoms by up to 1.14 Å. The density, the neighbours, the spectrum and HSE06's levels are our DFT code's, of the cells as it left them. The moduli, the formation energy and any dielectric constant are VASP's, of the cells as VASP had left them. A cell counts as relaxed if no force is over 0.15 eV/Å. A learned potential proposes how the ions follow a strain or a field, and directions in which it slides are pinned. That can leave one cell's modulus a fifth too high. The moduli are Voigt's averages, an upper bound. Neighbours are counted within 0.4 Å of the sum of their covalent radii but not across four-membered rings, and their means are over the atoms. The mean bond length averages each kind of bond's median. The formation energy is from the elements' crystals and molecules, whose runs had their own cutoff and k-meshes, with no correction. The electrons' responses are plain r²SCAN's. The spectrum is our DFT code's, of independent electrons on a 2×2×2 mesh, with the empty bands raised by HSE06's shift. Tauc's line is fitted where α is 100,000 to 400,000 per cm. The index is at 1550 nm, from that spectrum alone. The index leaves out the defects' absorption, below the Tauc gap or under 0.25 eV in r²SCAN. From that cut up to the foot of the range of Tauc's fit, or to 0.2 eV above the cut if that is higher, ε₂ is capped by a curve of Tauc's form, (1 − cut/E)², which is scaled to meet the spectrum there, so that ε₂ falls to zero with no step. That shape is a choice. The index's standard error holds the cut and the cap still. A nearly gapless cell's index can be a fifth from the others'. The gap between a cell's HSE06 levels is left out where its gap at Γ in r²SCAN+rVV10 is under 0.25 eV, as such a cell may have a lower state with spin. In plain r²SCAN the mean gap of the cells whose HSE06 gaps are given is 1.35 eV at Γ, but 1.29 eV on the spectrum's mesh, so a gap at Γ can overstate a cell's band gap.", "check_against_measurements": {"summary": "Against measurements on chalcogenide films and glasses, this method's mean error, and its root-mean-square error in a change, were: density 3% low and 4% (32 cases, and 1 with no value); Young's modulus 14% low and 20% (32 cases); index 7% high and 11% (18 cases); dielectric constant κ 4% high and 24% (8 cases, and 2 with no value); Tauc gap 22% low and 29% (27 cases). Over amorphous materials of all sorts, they were 1% high and 2% for 50 bond lengths, and 1% high and 13% for 53 coordination numbers. Between like materials the Tauc gap did no better than predicting no change. There were too few cases to judge dielectric constant κ. No formation energy or thermal conductivity was compared. The check didn't have the cap on the spectrum, or our DFT code's relaxation, spectra and levels, so the errors with those are untested.", "properties": {"density": {"bar": "met", "least_change_taken_as_resolved": "10%"}, "Young's modulus": {"bar": "missed, with an error in a change of 20%, against a bar of 13% and 44% for predicting no change", "least_change_taken_as_resolved": "22%"}, "refractive index": {"bar": "missed, with an error in a change of 11%, against a bar of 3.5% and 22% for predicting no change", "least_change_taken_as_resolved": "13%"}, "mean bond length": {"bar": "missed, with an error in a change of 2.7% among films, against a bar of 2% and 22% for predicting no change", "least_change_taken_as_resolved": "4%"}, "mean coordination number": {"bar": "missed, with an error in a change of 13% (15% among films), against a bar of 10% and 69% for predicting no change", "least_change_taken_as_resolved": "17%"}}, "failed": {"Tauc gap, between like materials": "an error in a change of 29%, against a bar of 9% and 24% for predicting no change"}}, "density_g_per_cm3": {"mean": 3.622, "standard_error": 0.02, "cells": 6}, "youngs_modulus_gpa": null, "refractive_index": {"mean": 2.51, "standard_error": 0.019, "cells": 6}, "static_dielectric_constant": {"mean": 7.127, "standard_error": 0.011, "cells": 3}, "tauc_gap_ev": {"mean": 1.705, "standard_error": 0.03, "cells": 6}, "mean_coordination": {"mean": 2.127, "standard_error": 0.005, "cells": 6}, "mean_bond_length_angstrom": {"mean": 2.299, "standard_error": 0.001, "cells": 6}, "formation_energy_ev_per_atom": {"mean": 0.056, "standard_error": 0.005, "cells": 6}, "reuss_lower_bound_on_youngs_modulus_gpa": null, "neighbours": {"As": {"As": {"number": 0.026, "median_distance_angstrom": 2.505}, "S": {"number": 1.141, "median_distance_angstrom": 2.286}, "Se": {"number": 1.846, "median_distance_angstrom": 2.425}}, "S": {"As": {"number": 0.481, "median_distance_angstrom": 2.286}, "S": {"number": 0.465, "median_distance_angstrom": 2.047}, "Se": {"number": 1.049, "median_distance_angstrom": 2.215}}, "Se": {"As": {"number": 0.431, "median_distance_angstrom": 2.425}, "S": {"number": 0.581, "median_distance_angstrom": 2.215}, "Se": {"number": 0.982, "median_distance_angstrom": 2.358}}}, "spectrum": {"note": "Near and below the gap it includes the defect states that so fast a quench leaves. There one cell's transition can dominate, and so coarse a mesh can exaggerate it. Points that those lowest transitions dominate are left out.", "photon_energy_ev": [1.2, 1.7, 2.2, 2.7, 3.2, 3.7, 4.2, 4.7], "epsilon_2": [0.213, 0.213, 1.19, 3.728, 5.897, 7.14, 7.539, 7.155]}, "each_cells_hse06_gap_between_levels_at_gamma_ev": [2.154, 1.24, 1.913, 2.157, null, 1.945], "hse06_shift_of_the_spectrum_ev": 0.574, "each_cells_refractive_index": [2.491, 2.589, 2.495, 2.448, 2.525, 2.511], "notes_on_the_results": {"why_null": "Values of youngs_modulus_gpa and reuss_lower_bound_on_youngs_modulus_gpa that aren't known to be sound are left out.", "remarks": ["Cell 2 gave no response to a field. As VASP had left it, its gap in r²SCAN is under 0.25 eV, which is too narrow for a finite field.", "HSE06's highest filled and lowest empty levels at Γ may be a defect's.", "HSE06's shift is how much further apart it puts the six levels on each side of the gap, on average, than r²SCAN does.", "Tauc's line is fitted to the cells' mean r²SCAN spectrum of independent electrons, raised by HSE06's shift, where α is 100,000 to 400,000 cm⁻¹.", "The cells that have a spectrum have a mean density of 3.622 g/cm³.", "The index depends on the place and the shape of its cut. With a linear ramp from 0.2 eV below the cut to 0.2 eV above it, in place of the cap, it would be 2.512."]}, "run_times": ["melt and quench on a learned NEP in LAMMPS, and an anneal on PET-MAD-S 1.6, 6 runs (96 to 104 atoms): 1,186 to 1,698 s each on 4 vCPUs (AMD EPYC).", "r²SCAN+rVV10 relaxation in our DFT code, 6 runs (96 to 104 atoms): 124 to 315 s each on 8 vCPUs (AMD EPYC, Intel Xeon).", "r²SCAN optical spectrum and HSE06 levels in our DFT code, 6 runs (96 to 104 atoms): 92 to 169 s each on 16 vCPUs (AMD EPYC, Intel Xeon)."]}